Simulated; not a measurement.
{"formula": "HfPd5", "space_group": "C2/m", "property": "optical response and colour of a metal", "method": {"name": "r²SCAN", "program": "dft", "known_error": "In our tests on 21 metals, its reflectance near 633 nm missed the measured one by 4 percentage points in the median, but by 19 to 28 in copper, TiN and AuAl₂, and in an earlier test by 38 in VN."}, "notes": ["The spectrum is that of independent particles, without local fields or spin–orbit coupling. The free electrons' damping isn't calculated, but taken as 0.1 eV. The transitions between bands are smeared by 0.1 eV, and their lifetimes, which would smooth peaks and dips, are left out.", "A reflectance is a flat surface's at normal incidence, and the colour is that of its mirror reflection in daylight. They and ε are means over polarisations. The film is free-standing and has that mean ε, and the sunlight is AM1.5G. The sphere is far smaller than the wavelength, and a value for a range is a mean over photon energy.", "The lowest plasmon is taken as the first energy at which ε₁ rises through zero with an ε₂ under 2, or under 5 if that zero is sharp. The strongest peak of energy loss can lie far higher. Over 8 eV ε₁ often grazes zero, so the plasmon can be many eV wide, and another zero could have counted. Its energy hasn't been tested against measurement."], "values": {"unscreened_plasma_energy_of_free_electrons_eV": 4.33, "least_unscreened_plasma_energy_over_polarisations_eV": 3.63, "polarisation_of_plasmon_and_onset": "in the direction in which the crystal conducts best", "lowest_plasmon_eV": 9.0, "interband_onset_eV": null, "reflectance_percent": {"450 nm": 57, "550 nm": 54, "633 nm": 55, "650 nm": 55}, "permittivity_at_633_nm": {"ε1": 2.3, "ε2": 23}, "interband_ε2": {"0.5 eV": 39, "0.75 eV": 38, "1 eV": 35, "1.25 eV": 31, "1.5 eV": 28, "2 eV": 23, "3 eV": 18, "5 eV": 8.5}, "colour_CIELAB": {"L*": 79, "a*": 1, "b*": -2, "C*": 2}, "sunlight_absorbed_by_an_opaque_piece_percent": 41, "daylight_through_a_10_nm_film_percent": 19, "width_of_hyperbolic_range_eV": 0.0, "absorption_of_a_small_sphere_in_water_um2_per_um3": {"400 to 700 nm": 12, "700 to 1350 nm": 4.6}, "mean_interband_ε2_from_800_to_2500_nm": 34}, "structure": {"cell": {"a": 8.86, "b": 3.954, "c": 5.604, "beta": 107.98}, "sites": [["Hf", "2a", 0, 0, 0], ["Pd", "2c", 0, 0, 0.5], ["Pd", "4i", 0.3349, 0, 0.1709], ["Pd", "4i", 0.3346, 0, 0.6724]], "relaxed_in": "r²SCAN", "starting_structure": "a calculated one from the Alexandria database"}, "ground_state": {"method": "r²SCAN", "program": "dft", "energy_above_hull_meV_per_atom": 21, "magnetic_order": "none"}, "notes_on_the_results": {"notes": ["The free electrons' plasma energy is 4.33 eV (5.1 at 25° from c, 4.1 at 43° from a and 3.6 along b). The plasmon is given for light polarised in the direction in which the crystal conducts best. That polarisation's ε₁ first rises through zero at 1.86 eV, but with an ε₂ of 19 that is too damped to count as a plasmon. The lowest zero that is sharp, or has little loss, is the plasmon at 9.00 eV.", "For light polarised in the direction in which the crystal conducts best, the ε₂ of the transitions between bands is already over 1 at 0.3 eV, the lowest energy that is looked at, so no onset is given. A clear window, in which it stays under 1 just above the plasmon, is looked for only where the plasmon lies under 5 eV.", "At 633 nm, by axis, ε is −2.9 + 22i at 9° from a, 1.6 + 25i along b and 8.2 + 22i nearly perpendicular to the ab plane. Depending on the polarisation, the reflectance runs from 51 to 57%, a contrast of 6 points.", "The absorption of a small sphere of it in water has no strong, clear peak between 0.5 and 5 eV, but rises to 62 μm² per μm³ by 5 eV. The sphere's plasmon needs ε₁ near −3.5 and a small ε₂.", "From 0.55 eV to 2.75 eV, ε₁ is negative for one polarisation and positive for another. But to count as hyperbolic it has to be larger in size than ε₂ in both, and no such range is 0.05 eV wide. Within that stretch it comes nearest at 0.99 eV, where ε is −13 + 36i at 33° from c and 11 + 41i along b.", "The remaining notes are on the crystal's structure and ground state.", "The crystal lies 21 meV per atom above another structure of this formula, one from the Materials Project in space group Cmmm."]}, "run_times": {"this_property": ["r²SCAN single point with independent-particle optics (6 atoms, 648 k-points, 324-point k-mesh for the optics, 118 bands, k·p interpolation between the k-points): 2.0 min on 4 vCPUs (AMD EPYC)."]}}